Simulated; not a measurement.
{"formula": "Ag2CdGeS4", "space_group": "Pmn2_1", "property": "point defect", "of": {"defect": "F on S's site", "site": ["S", "2a", 0, 0.3809, 0.8657]}, "method": {"name": "HSE06 supercell at one k-point, with the atoms held where r²SCAN left them after a search in PBEsol, and corrected for its size", "program": "VASP 6.6.1, with our DFT code for the band gap and the permittivities, and pydefect 0.10.1 for the correction", "known_error": "Twenty donors' levels were 0.13 eV from measured ones on average, but the eight deeper than 0.1 eV were 0.3 off and the worst 1.2."}, "notes": ["Only the nearest neighbours are listed, so longer bonds may be left out.", "The remaining notes are on the crystal's structure and ground state.", "r²SCAN puts Cu's and Ag's filled d levels too high, so such a compound's gap is typically 0.6 to 1.1 eV too narrow, and can close."], "caution": "Some of these results are doubtful; see the notes after them.", "values": {"host_band_gap_eV": 1.76, "stable_charges": [1, -1], "transition_levels": [{"charges": "+1/-1", "above_valence_band_eV": 1.49, "below_conduction_band_eV": 0.26}]}, "structure": {"cell": {"a": 7.79, "b": 7.096, "c": 6.656}, "sites": [["Ag", "4b", 0.242, 0.1725, 0], ["Cd", "2a", 0, 0.3583, 0.4812], ["Ge", "2a", 0, 0.6734, 0.9847], ["S", "2a", 0, 0.3809, 0.8657], ["S", "2a", 0, 0.68, 0.319], ["S", "4b", 0.2317, 0.8308, 0.8778]], "relaxed_in": "r²SCAN", "starting_structure": "a calculated one from the Materials Project"}, "ground_state": {"method": "r²SCAN", "program": "our DFT code", "energy_above_hull_meV_per_atom": 0, "magnetic_order": "none"}, "notes_on_the_results": {"notes": ["Charges from +1 to −1 were calculated, in a supercell of 48 atoms whose images lie 9.7 Å apart. There, at one mean-value k-point, away from Γ, VASP relaxed eleven defect structures with PBEsol, and then, with r²SCAN, the best at each charge that the defect held. A relaxation stops, often at its first step in the second functional, once it is predicted to gain under 4 meV more in the first or 8 meV in the second, and that gain is counted. One that runs out of steps may have up to 50 meV left. The size correction (after Kumagai and Oba) uses a static permittivity of 8.6 to 9.6 by axis. Of three sites it is on the one that is lowest at a charge of +1, by 0.07 and 0.08 eV in PBEsol. Its other charges were started only there, and on another site its levels may differ.", "VASP then ran HSE06 on four of the defect's structures and on the perfect cell, with the atoms held. Those are the states that were stable in r²SCAN or might become so, and the hybrid hasn't tested any other charge. The valence-band top is the perfect cell's highest level, moved by r²SCAN's step from its k-point to the true top, and the gap of 1.8 eV is HSE06's by our DFT code.", "As the Fermi level rises through the gap, the defect's charge goes from +1 to −1. (+1/−1) lies 1.49 eV above the valence-band top and 0.26 eV below the conduction-band bottom. It takes more than one electron at once (negative U), and there the charge 0 lies 0.24 eV higher by a hydrogen-like estimate.", "Counting from the valence-band top, the study from r²SCAN's energies, in the same gap, has (+1/−1) at 1.32 eV.", "At a charge of +1, it has 1 Ge at 1.78 Å, where S had 1 Ge at 2.22 Å, 2 Ag at 2.56 Å and 1 Cd at 2.56 Å, and lies 0.7 Å off the site. At a charge of −1, it has 1 Cd at 2.16 Å and 2 Ag at 2.41 Å, where S had 1 Ge at 2.22 Å, 2 Ag at 2.56 Å and 1 Cd at 2.56 Å, and lies 1.1 Å off the site.", "Another form of this crystal is 3 meV per atom lower, so this one may be unstable to a distortion that this supercell can't hold."]}, "run_times": {"this_property": ["Our DFT code, r²SCAN single point (16 atoms, 36 k-points): 12 s on 4 vCPUs (AMD EPYC).", "Our DFT code, HSE06 single point (16 atoms, 54 k-points): 1.9 min on 16 vCPUs (AMD EPYC).", "Our DFT code, r²SCAN single point with band energies (16 atoms, 54 k-points, bands at 4 k-points): 22 s on 4 vCPUs (AMD EPYC).", "Our DFT code, r²SCAN DFPT Γ-point phonons, permittivity and Born charges with their ground state (16 atoms, 72 k-points, 294-point k-mesh for the density and further k-points of its own for the field's response): 6.5 min on 16 vCPUs (Intel Xeon).", "pydefect, finite-size charge corrections, 15 runs: 2 s each on 4 vCPUs, summing to 30 s.", "Its runs, timed or not, include those on the perfect crystal, and the semilocal search for the defect's structures."]}}